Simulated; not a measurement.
{"formula": "KSrBiCl6", "space_group": "P-31c", "property": "orbital make-up of the electronic states", "method": {"name": "r²SCAN+rVV10, with Löwdin's projections of the states", "program": "our DFT code", "known_error": "In our tests on 61 crystals, our DFT code and VASP agreed within 0.05 eV on a centre and 1 point on a share nine times in ten, but another choice of orbitals often changes a share by 10 to 60% of itself, and typically moves a centre by 0.1 eV, or by 0.3 for an early metal's d and 0.7 for a metal's p."}, "notes": ["Our DFT code projects the states on free atoms' orbitals, made orthogonal by Löwdin's method, and our own script averages over energy, so counts and shares are approximate.", "A shell's centre is the mean energy of the middle 80% of its filled states, over all its element's atoms, and its marks are the means around their 10% and 90% points. Its count includes its share of the bonds, so a formally empty shell has one too.", "Energies are from the valence-band top, and states are counted down to −17 eV. A shell may have gaps between its marks, so its centre is a mean and needn't be a level. Weight in a distant band can pull a mark far out, and the centre too.", "The shares of the highest filled and the lowest empty state are means over any states that are degenerate with them. Those within 0.3 eV can differ, since a flatter band nearby can outweigh that state.", "The rest of the states lies in shells that aren't named, such as most elements' outer s, or in no orbital, as between the atoms. Most metals' empty p shells aren't projected on, so their neighbours' counts and shares take in part of that weight.", "The empty d shell of Sr is projected on for the shares, and not for the counts.", "The d shell of Sr is wide enough to take in part of the neighbours' states, so its weight in the filled states can be too high.", "These states are calculated without spin–orbit coupling, which would split Bi 6p.", "The remaining notes are on the crystal's structure and ground state.", "Without spin–orbit coupling, the gap in r²SCAN+rVV10 of a compound of Pb, Bi or Po can be far wider than the real one, as it is in PbTe and Bi₂Te₃.", "With spin–orbit coupling a gap in r²SCAN+rVV10 is usually too narrow, so it needn't be nearer the real one than the gap without."], "values": {"filled_shells": {"K 3p": {"electrons_per_atom": 6.0, "centre_eV": -11.3, "lower_mark_eV": -11.3, "upper_mark_eV": -11.3}, "Bi 6s": {"electrons_per_atom": 2.0, "centre_eV": -8.51, "lower_mark_eV": -12.6, "upper_mark_eV": -1.1}, "Bi 6p": {"electrons_per_atom": 1.8, "centre_eV": null, "lower_mark_eV": null, "upper_mark_eV": -2.8}, "Cl 3p": {"electrons_per_atom": 5.6, "centre_eV": -1.35, "lower_mark_eV": -2.7, "upper_mark_eV": -0.5}}, "shares_within_0.3_eV_of_the_valence_band_top_percent": {"Cl 3p": 81, "Bi 6s": 15, "Sr 4d": 2, "the rest": 1}, "shares_within_0.3_eV_of_the_conduction_band_bottom_percent": {"Bi 6p": 63, "Cl 3p": 23, "Sr 4d": 2, "the rest": 13}, "shares_of_the_highest_filled_state_percent": {"Cl 3p": 82, "Bi 6s": 15, "Sr 4d": 2, "the rest": 1}, "shares_of_the_lowest_empty_state_percent": {"Bi 6p": 60, "Cl 3p": 21, "the rest": 19}}, "structure": {"cell": {"a": 7.329, "c": 12.602}, "sites": [["K", "2b", 0, 0, 0], ["Sr", "2c", "1/3", "2/3", 0.25], ["Bi", "2d", "2/3", "1/3", 0.25], ["Cl", "12i", 0.0174, 0.37, 0.6284]], "relaxed_in": "r²SCAN+rVV10", "starting_structure": "a calculated one from the Alexandria database"}, "ground_state": {"method": "r²SCAN+rVV10", "program": "our DFT code", "energy_above_hull_meV_per_atom": 49, "magnetic_order": "none"}, "notes_on_the_results": {"notes": ["Part of Bi 6p lies far down, among the s bands, which pull its lower mark down to −13.6 eV, and can pull its centre too, which comes out at −4.25 eV, so neither is given as a value.", "The highest energy at which K 3p holds most of the states is −11.27 eV, and the next band begins 2.25 eV above that."]}, "run_times": {"this_property": ["Our DFT code, r²SCAN+rVV10 single point with density of states, 2 runs (18 atoms, 48 k-points, 405-point k-mesh for the density of states): 25 to 42 s each on 16 vCPUs (Intel Xeon).", "Of these, the runs added for the analysis of the shells (methods run: r²SCAN+rVV10) used 6.7 vCPU-minutes.", "Of these, the runs added for the analysis of the band edges (methods run: r²SCAN+rVV10) used 11 vCPU-minutes.", "A calculation may also rest on runs that weren't added for it."]}}